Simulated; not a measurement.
{"formula": "KNaMoBr6", "space_group": "P-31c", "property": "electric field gradients and quadrupole couplings", "method": {"name": "r²SCAN+U+rVV10 (U = 2.7 eV on Mo)", "program": "dft", "known_error": "In our tests on 74 crystals, none a known magnet or with a U, 83 quadrupole couplings lay typically 10% from the measured ones, but small ones can be far off, and in four salts with nearly degenerate d orbitals Fe's Mössbauer splittings were mostly 1.6 to 3 times too large."}, "notes": ["The gradients are for atoms at rest. Vzz is the tensor's principal value of largest size. A coupling is the size of eQVzz/h, for the isotope's tabulated quadrupole moment Q (Stone, IAEA, INDC(NDS)-0833, 2021).", "The gradients are those of the magnetic state, whose order, uneven filling of the orbitals or slight distortion can give a site a gradient or an asymmetry that the structure's symmetry forbids. Where it makes a site's atoms differ, the largest is given. An NQR line leaves out the hyperfine field of that order, which would split it.", "The remaining notes are on the crystal's structure and ground state.", "r²SCAN+U+rVV10 can choose the wrong magnetic order, or give one to a crystal that really has none."], "caution": "The crystal's structure or ground state is in some doubt; see the notes after the results.", "structure": {"cell": {"a": 7.225, "c": 13.032}, "sites": [["K", "2b", 0, 0, 0], ["Na", "2c", "1/3", "2/3", 0.25], ["Mo", "2d", "2/3", "1/3", 0.25], ["Br", "12i", 0.0378, 0.3855, 0.6359]], "relaxed_in": "r²SCAN+U+rVV10 (U = 2.7 eV on Mo)", "starting_structure": "a calculated one from the Alexandria database"}, "values": {"sites": {"K": {"Vzz_1e21_V_per_m2": -0.156, "asymmetry": 0.0, "isotope": "39K", "quadrupole_coupling_size_MHz": 0.228, "highest_NQR_line_MHz": 0.114}, "Na": {"Vzz_1e21_V_per_m2": 0.24, "asymmetry": 0.0, "isotope": "23Na", "quadrupole_coupling_size_MHz": 0.609, "highest_NQR_line_MHz": 0.305}, "Mo": {"Vzz_1e21_V_per_m2": 14.3, "asymmetry": 0.0, "isotope": "95Mo", "quadrupole_coupling_size_MHz": 7.61, "highest_NQR_line_MHz": 2.28}, "Br": {"Vzz_1e21_V_per_m2": 27.4, "asymmetry": 0.27, "Vzz_axis": "towards a neighbouring Mo", "isotope": "79Br", "quadrupole_coupling_size_MHz": 204, "highest_NQR_line_MHz": 103}}}, "ground_state": {"method": "r²SCAN+U+rVV10", "program": "dft", "energy_above_hull_meV_per_atom": 76, "magnetic_order": "ferromagnetic"}, "notes_on_the_results": {"notes": ["By Löwdin's projections, Br's p orbital along the axis of Vzz holds 1.66 electrons, and the two across it 1.90 each on average. These counts move charge from anions to cations, so they compare only between sites with like neighbours, and to about 0.03 electron. In our tests such counts followed large changes of a gradient, but not always those of about 10%.", "The remaining notes are on the crystal's structure and ground state.", "The electrons with a U may settle in several states, and this is the lowest that a search found in this cell.", "The gap in r²SCAN+U+rVV10 may be too narrow, but a U on Mo or W can also open a gap in a crystal that is really a metal."]}, "run_times": {"this_property": ["r²SCAN+U+rVV10 single point with electric field gradients (18 atoms, 100 k-points, spin-polarised): 39 s on 16 vCPUs (Intel Xeon).", "r²SCAN+U+rVV10 single point (18 atoms, 100 k-points, spin-polarised): 46 s on 16 vCPUs (Intel Xeon).", "Together these used 23 vCPU-minutes."]}}